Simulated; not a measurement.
{"formula": "Hg2Cd2ZnTe5", "space_group": "I-4m2", "property": "Raman spectrum", "method": {"name": "harmonic modes at Γ, from force constants by displacements in r²SCAN+rVV10, and Born charges and Raman tensors by perturbation theory in r²SCAN, with Placzek's formula for a powder's areas at 532 nm and 300 K, off resonance", "program": "The DFT code, with our own scripts for the modes, their symmetries and their areas", "known_error": "In our tests on 40 insulators, half of 110 measured Raman lines were met within 1.4%, and nine in ten within 7%."}, "notes": ["Strongest means of largest area. Widths aren't calculated, and a narrow line may stand taller.", "Only a few kinds of bond are examined in naming a mode's motion, so it may also stretch others.", "Stability away from Γ wasn't calculated.", "The values leave out spin–orbit coupling.", "The remaining notes are on the crystal's structure and ground state.", "The ground state's two gaps alone don't show whether spin–orbit coupling has inverted the bands.", "With spin–orbit coupling a gap in r²SCAN+rVV10 is usually too narrow, unless the bands are inverted, so it needn't be nearer the real one than the gap without."], "caution": "Some of these results are doubtful; see the notes after them.", "structure": {"cell": {"a": 4.536, "c": 32.356}, "sites": [["Hg", "4e", 0, 0, 0.1985], ["Cd", "4e", 0, 0, 0.4046], ["Zn", "2a", 0, 0, 0], ["Te", "2c", 0, 0.5, 0.25], ["Te", "4f", 0, 0.5, 0.0438], ["Te", "4f", 0, 0.5, 0.6467]], "relaxed_in": "r²SCAN+rVV10", "starting_structure": "a calculated one, made by putting other elements into a structure from the Materials Project or the Crystallography Open Database and relaxing it with the learned potential PET-OMat"}, "values": {"lines_allowed_by_symmetry": 18, "strongest_line_cm-1": null, "strongest_line_percent_of_area": null, "strongest_line_efficiency_1e-9_per_cm_per_sr": null, "total_efficiency_1e-9_per_cm_per_sr": null, "lines": [{"frequency_cm-1": 14, "symmetry": "E", "area_percent_of_strongest": null, "kinetic_energy_and_motion": "Hg 75%, Te 23%"}, {"frequency_cm-1": 22, "symmetry": "E", "area_percent_of_strongest": null, "kinetic_energy_and_motion": "Hg 39%, Te 36%, Cd 21%"}, {"frequency_cm-1": 31, "symmetry": "E", "area_percent_of_strongest": null, "kinetic_energy_and_motion": "Cd 48%, Te 47%"}, {"frequency_cm-1": 44, "symmetry": "E", "area_percent_of_strongest": null, "kinetic_energy_and_motion": "Te 49%, Zn 28%, Cd 23%"}, {"frequency_cm-1": 58, "symmetry": "A1", "area_percent_of_strongest": null, "kinetic_energy_and_motion": "Te 42%, Hg 33%, Cd 25%"}, {"frequency_cm-1": 58, "symmetry": "B2", "area_percent_of_strongest": null, "kinetic_energy_and_motion": "Te 47%, Hg 35%"}, {"frequency_cm-1": 96, "symmetry": "A1", "area_percent_of_strongest": null, "kinetic_energy_and_motion": "Hg 54%, Cd 23%, Te 23%"}, {"frequency_cm-1": 115, "symmetry": "E", "area_percent_of_strongest": null, "kinetic_energy_and_motion": "Te 68%, Hg 31%"}, {"frequency_cm-1": 116, "symmetry": "B2", "area_percent_of_strongest": null, "kinetic_energy_and_motion": "Te 62%, Cd 18%"}, {"frequency_cm-1": 128, "symmetry": "E", "area_percent_of_strongest": null, "kinetic_energy_and_motion": "Te 75%, Hg 23%"}, {"frequency_cm-1": 128, "symmetry": "B2", "area_percent_of_strongest": null, "kinetic_energy_and_motion": "Te 65%, Hg 25%"}, {"frequency_cm-1": 135, "symmetry": "A1", "area_percent_of_strongest": null, "kinetic_energy_and_motion": "Te 88%"}, {"frequency_cm-1": 147, "symmetry": "E", "area_percent_of_strongest": null, "kinetic_energy_and_motion": "Te 58%, Cd 41%; stretches Cd–Te"}, {"frequency_cm-1": 148, "symmetry": "B2", "area_percent_of_strongest": null, "kinetic_energy_and_motion": "Te 49%, Cd 48%; stretches Cd–Te"}, {"frequency_cm-1": 148, "symmetry": "E", "area_percent_of_strongest": null, "kinetic_energy_and_motion": "Te 55%, Cd 44%; stretches Cd–Te"}, {"frequency_cm-1": 162, "symmetry": "A1", "area_percent_of_strongest": null, "kinetic_energy_and_motion": "Cd 51%, Te 47%; stretches Cd–Te"}, {"frequency_cm-1": 162, "symmetry": "E", "area_percent_of_strongest": null, "kinetic_energy_and_motion": "Zn 58%, Te 42%; stretches Zn–Te"}, {"frequency_cm-1": 175, "symmetry": "B2", "area_percent_of_strongest": null, "kinetic_energy_and_motion": "Zn 70%, Te 28%; stretches Zn–Te"}], "optical_modes_by_where_symmetry_allows_them": {"Raman": "4A1", "Raman and infrared": "5B2 + 9E"}, "mean_electronic_permittivity": 9.97}, "ground_state": {"method": "r²SCAN+rVV10", "program": "dft", "energy_above_hull_meV_per_atom": 11, "magnetic_order": "none"}, "notes_on_the_results": {"notes": ["In r²SCAN+rVV10 the least direct gap is only 0.46 eV, under our limit of 0.7 eV, below which a response of third order depends strongly on the gap, and may not be converged. So the lines' areas are unsettled, and nothing that rests on them counts as a value.", "Its lines under 50 cm⁻¹ aren't counted among the strongest, in the shares or in the efficiencies. They lie close to the laser's own line, and their areas go nearly as the inverse square of an unsure frequency. As calculated, and in percent of the strongest line above 50 cm⁻¹, those areas are 45 at 14, 198 at 22, 12 at 31 and 74 at 44 cm⁻¹.", "By the unsettled areas, the line of largest area above 50 cm⁻¹, at 58 cm⁻¹ and of symmetry A1, has an efficiency of 1174 × 10⁻⁹ per cm and steradian, and 36% of the area of all the transverse lines above 50 cm⁻¹. Together, they have 3225 × 10⁻⁹ per cm and steradian.", "In the vibration at 58 cm⁻¹, with the largest move of an atom taken as 0.1 Å, the first-order changes of length include +0.03 Å for Zn–Te (2.67 Å long), 0.00 to +0.02 Å for Cd–Te (2.81 to 2.82 Å long) and −0.05 to −0.01 Å for Hg–Te (2.81 to 2.82 Å long).", "For the three strongest lines above 50 cm⁻¹ by the unsettled areas, the sites with at least 15% of the kinetic energy are: Hg (33%), Te3 (32%) and Cd (25%) in the A1 line at 58 cm⁻¹; Te3 (35%), Te1 (33%) and Hg (31%) in the E line at 115 cm⁻¹; Cd (51%), Te2 (24%) and Te3 (23%) in the A1 line at 162 cm⁻¹. An element's sites are numbered in the structure's order.", "With a least direct gap of only 0.46 eV in r²SCAN+rVV10, the Raman strengths are rough, and in our test a gap of 1.2 eV gave ZnO the wrong strongest line. They grow fast as a gap narrows, so any error in the gap shows in them, and a laser of 2.33 eV that is near the real gap, or above it, gives other strengths, by resonance.", "The lowest frequency is too near zero to tell whether the crystal would distort, since for such a vibration a real one under 20 cm⁻¹ can't be told from an imaginary one.", "Polar modes are given at their transverse frequencies, with only the Raman area that is scattered within about 15 cm⁻¹ of those. Their longitudinal and oblique waves scatter at other frequencies, up to 181 cm⁻¹, and are left out of the lines, the total and the shares.", "The remaining notes are on the crystal's structure and ground state.", "In r²SCAN+rVV10, a gap as narrow as this crystal's is often half the real one, or less."]}, "run_times": {"this_property": ["r²SCAN+rVV10 finite-difference Γ-point phonons with their ground state (10 atoms, 128 k-points): 2.4 min on 16 vCPUs (AMD EPYC).", "r²SCAN DFPT permittivity and Born charges with their ground state (10 atoms, 128 k-points, further k-points of its own for the field's response): 52 s on 16 vCPUs (AMD EPYC).", "r²SCAN DFPT Raman tensors and χ⁽²⁾ with their ground state (10 atoms, 25 k-points, 200-point k-mesh for the density and further k-points of its own for the field's response): 18 min on 16 vCPUs (AMD EPYC).", "Together these used 5.7 vCPU-hours."]}}